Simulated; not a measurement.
{"material": "amorphous Ga₂Si₂O₇ on Si", "family": "amorphous insulators on silicon, germanium and other cubic channels", "design": {"channel": "Si", "host": "Ga", "guest": "Si", "share": 0.5, "nitrogen": 0}, "what": "one cell of amorphous Ga₂Si₂O₇", "formula": "Ga22O77Si22", "method": "Quenched from the melt with the learned potential PET-MAD, which also gave the vibrations, and relaxed with its cell in r²SCAN (our DFT code). The gap with vibrations is from one snapshot, so its difference from the gap at rest is noisy. A gap is at Γ. It passes over one filled level for every 20 anions, and up to as many empty ones that are spread over fewer than ten atoms. The optical permittivity is from r²SCAN in VASP.", "check_against_measurements": {"summary": "This method failed its check, against internal photoemission from one group on 12 channels and photoemission from seven groups on silicon. Between channels, a change in the insulator's conduction edge over the channel's valence edge was 0.68 eV off (root mean square), where 0.5 was allowed and predicting no change gives 0.70. A change of insulator was 0.69 eV off for electrons, against 0.64, and 0.87 for holes, against 0.92. Without silica, both were about twice as far off as predicting no change. Against internal photoemission, the conduction edges of insulators other than silica lay 0.5 eV too low on silicon, on average, and 0.5 eV too high on germanium. Barriers for holes were 0.7 eV too high on average, and Al₂O₃'s and HfO₂'s on silicon 0.9 to 2.3 eV too high. Nine of the alloy channels weren't compared, SiGe among them. The channel's gap, which the barrier for electrons subtracts, is unchecked, as are the density, the permittivity and the bonds.", "properties": {}}, "caveats": ["By our own rule, a cell is partly crystallised if its cations' strongest Bragg peak is over half a perfect crystal's. Glassy ones have 0.15 to 0.4 of it, and some lie between.", "The hybrid's gaps of these glasses can miss those of real films by about 2 eV either way. Silica's is 9.9 eV against a measured 8.9 (Afanas'ev and Stesmans, 2000)."], "quench_ps": 14.4, "partly_crystallised": false, "density_g_cm3": 3.261, "optical_permittivity_zz": 2.529, "gap_ev": {"r2scan": 3.544, "hse06": 4.736, "dielectric_dependent_pbe0": 7.005, "dielectric_dependent_pbe0_with_vibrations": 6.545}, "cations": {"Ga": {"anions_around": 4.136, "median_bond_angstrom": 1.873}, "Si": {"anions_around": 4.0, "median_bond_angstrom": 1.618}}, "largest_force_left_ev_angstrom": 0.053, "structure_from_learned_potential": {"lattice_angstrom": [[12.028, 0.0, 0.0], [0.0, 12.028, 0.0], [0.0, 0.0, 12.028]], "sites_fractional": [["O", 0.1867, 0.2767, 0.3226], ["O", 0.3012, 0.8842, 0.8908], ["O", 0.4412, 0.3413, 0.1404], ["O", 0.561, 0.5275, 0.6743], ["Ga", 0.4075, 0.2079, 0.0943], ["O", 0.1515, 0.5607, 0.9568], ["Ga", 0.3316, 0.2973, 0.8588], ["O", 0.0322, 0.1766, 0.8068], ["Ga", 0.6825, 0.4365, 0.7469], ["O", 0.2676, 0.146, 0.1468], ["O", 0.4048, 0.1906, 0.9411], ["O", 0.9657, 0.5627, 0.8408], ["Si", 0.9702, 0.8183, 0.9367], ["O", 0.1914, 0.0706, 0.9075], ["Ga", 0.6835, 0.2918, 0.3098], ["O", 0.844, 0.7437, 0.4089], ["Ga", 0.375, 0.6792, 0.4431], ["Ga", 0.6829, 0.1118, 0.1149], ["Ga", 0.614, 0.8252, 0.046], ["Ga", 0.9293, 0.8547, 0.4618], ["Si", 0.8265, 0.0081, 0.9765], ["O", 0.9691, 0.0182, 0.4474], ["Si", 0.9128, 0.13, 0.7716], ["Si", 0.931, 0.3979, 0.3811], ["O", 0.0237, 0.3329, 0.4539], ["Ga", 0.8837, 0.2195, 0.1789], ["Si", 0.4683, 0.8731, 0.2658], ["O", 0.8739, 0.4921, 0.4541], ["Ga", 0.2905, 0.223, 0.6028], ["O", 0.0113, 0.3021, 0.1306], ["O", 0.6226, 0.1575, 0.3465], ["Si", 0.4491, 0.8268, 0.615], ["O", 0.9641, 0.5036, 0.0576], ["O", 0.995, 0.708, 0.0065], ["O", 0.6263, 0.704, 0.9623], ["O", 0.0021, 0.1265, 0.2229], ["Si", 0.153, 0.1188, 0.7884], ["Ga", 0.1795, 0.7561, 0.5743], ["O", 0.4283, 0.1796, 0.5858], ["O", 0.7044, 0.5992, 0.5307], ["O", 0.5111, 0.9193, 0.9453], ["O", 0.4463, 0.8123, 0.7493], ["Si", 0.029, 0.4369, 0.1526], ["Si", 0.1967, 0.9421, 0.95], ["O", 0.6399, 0.6123, 0.309], ["O", 0.4653, 0.5576, 0.4451], ["O", 0.8178, 0.2232, 0.7776], ["O", 0.1601, 0.1665, 0.5215], ["O", 0.3454, 0.5237, 0.0534], ["O", 0.7459, 0.7821, 0.1727], ["O", 0.4451, 0.0296, 0.7882], ["Ga", 0.784, 0.0132, 0.5938], ["Si", 0.4243, 0.9031, 0.8431], ["O", 0.6852, 0.7138, 0.713], ["O", 0.8473, 0.873, 0.6033], ["O", 0.6666, 0.0933, 0.6725], ["O", 0.5077, 0.9392, 0.5768], ["O", 0.1486, 0.0252, 0.6933], ["O", 0.4733, 0.5784, 0.8583], ["O", 0.7313, 0.2518, 0.1654], ["Si", 0.6643, 0.0307, 0.3486], ["Si", 0.5885, 0.5791, 0.9353], ["O", 0.3838, 0.9732, 0.2236], ["O", 0.619, 0.3002, 0.7409], ["Si", 0.5447, 0.5241, 0.3417], ["O", 0.5598, 0.507, 0.0467], ["Ga", 0.0355, 0.5899, 0.7096], ["O", 0.7402, 0.0023, 0.4529], ["O", 0.2457, 0.3537, 0.5222], ["O", 0.2431, 0.2166, 0.7527], ["O", 0.6513, 0.1363, 0.8887], ["O", 0.4032, 0.7865, 0.3423], ["O", 0.344, 0.5661, 0.6673], ["O", 0.7066, 0.9606, 0.0199], ["O", 0.6033, 0.4038, 0.3588], ["O", 0.8886, 0.8013, 0.8351], ["Ga", 0.83, 0.7569, 0.7042], ["Si", 0.6864, 0.1922, 0.7721], ["Ga", 0.0334, 0.0051, 0.3097], ["Si", 0.0174, 0.5825, 0.96], ["O", 0.5328, 0.1106, 0.0891], ["O", 0.1619, 0.4488, 0.142], ["O", 0.5176, 0.816, 0.1576], ["Ga", 0.7428, 0.7118, 0.3082], ["Si", 0.8212, 0.5409, 0.5667], ["O", 0.9079, 0.9084, 0.0288], ["Ga", 0.5047, 0.0697, 0.6465], ["O", 0.2376, 0.3541, 0.9606], ["O", 0.0994, 0.4759, 0.6392], ["Ga", 0.8404, 0.8956, 0.1841], ["O", 0.7983, 0.4432, 0.6535], ["O", 0.8682, 0.0284, 0.8515], ["O", 0.9855, 0.4634, 0.2758], ["Ga", 0.068, 0.0236, 0.5652], ["Si", 0.2624, 0.0103, 0.1894], ["O", 0.2105, 0.9435, 0.084], ["Ga", 0.2318, 0.5086, 0.5813], ["O", 0.4567, 0.5277, 0.2393], ["O", 0.4063, 0.3857, 0.7664], ["Si", 0.4523, 0.4736, 0.1188], ["O", 0.0813, 0.8631, 0.5166], ["O", 0.5225, 0.7234, 0.567], ["O", 0.9007, 0.6367, 0.6276], ["O", 0.5677, 0.939, 0.3331], ["Si", 0.4375, 0.5143, 0.7455], ["O", 0.9172, 0.0816, 0.6453], ["O", 0.7471, 0.021, 0.2335], ["O", 0.2296, 0.6315, 0.4816], ["Ga", 0.1308, 0.214, 0.2004], ["O", 0.0848, 0.8821, 0.9106], ["Si", 0.1483, 0.2848, 0.4494], ["Ga", 0.5178, 0.0804, 0.9309], ["O", 0.3286, 0.8042, 0.5595], ["O", 0.1816, 0.0124, 0.2944], ["O", 0.959, 0.8815, 0.2718], ["Si", 0.2272, 0.472, 0.0237], ["O", 0.8379, 0.1187, 0.052], ["O", 0.6864, 0.5106, 0.8743], ["O", 0.8454, 0.3044, 0.3296], ["O", 0.1192, 0.7138, 0.7022], ["Si", 0.6171, 0.6447, 0.6215]]}, "structure_after_r2scan": {"lattice_angstrom": [[11.695, -0.262, 0.181], [-0.262, 11.886, -0.165], [0.181, -0.165, 12.408]], "sites_fractional": [["O", 0.1947, 0.2765, 0.3372], ["O", 0.285, 0.8762, 0.8751], ["O", 0.4303, 0.3711, 0.1327], ["O", 0.5679, 0.5284, 0.6644], ["Ga", 0.4036, 0.2326, 0.0891], ["O", 0.1503, 0.5857, 0.9835], ["Ga", 0.3282, 0.3144, 0.8603], ["O", 0.0294, 0.1592, 0.8161], ["Ga", 0.6906, 0.4453, 0.7401], ["O", 0.2762, 0.1562, 0.1502], ["O", 0.4019, 0.2125, 0.9393], ["O", 0.9753, 0.5438, 0.8556], ["Si", 0.9549, 0.8063, 0.9442], ["O", 0.1945, 0.0675, 0.9077], ["Ga", 0.6814, 0.2847, 0.3109], ["O", 0.8858, 0.7414, 0.3901], ["Ga", 0.3682, 0.67, 0.4305], ["Ga", 0.6532, 0.1028, 0.1471], ["Ga", 0.5794, 0.8499, 0.0219], ["Ga", 0.9417, 0.8367, 0.4871], ["Si", 0.8148, 0.0061, 0.9741], ["O", 0.9747, 0.9921, 0.4496], ["Si", 0.9079, 0.117, 0.7727], ["Si", 0.9247, 0.3904, 0.3947], ["O", 0.0185, 0.3236, 0.4603], ["Ga", 0.8968, 0.1972, 0.1526], ["Si", 0.4556, 0.8688, 0.2656], ["O", 0.9081, 0.5084, 0.4603], ["Ga", 0.2896, 0.23, 0.6128], ["O", 0.0366, 0.2837, 0.1264], ["O", 0.6108, 0.1356, 0.3081], ["Si", 0.4598, 0.8254, 0.6058], ["O", 0.9653, 0.4831, 0.067], ["O", 0.9612, 0.6952, 0.0133], ["O", 0.6216, 0.7267, 0.9513], ["O", 0.9763, 0.1468, 0.2654], ["Si", 0.1557, 0.1125, 0.7934], ["Ga", 0.1888, 0.7507, 0.5858], ["O", 0.4248, 0.1779, 0.5818], ["O", 0.7302, 0.615, 0.5395], ["O", 0.4915, 0.9336, 0.9308], ["O", 0.4434, 0.8182, 0.7364], ["Si", 0.0348, 0.4206, 0.1571], ["Si", 0.1962, 0.9409, 0.9543], ["O", 0.6842, 0.5566, 0.3423], ["O", 0.4622, 0.5524, 0.4268], ["O", 0.8254, 0.221, 0.7729], ["O", 0.1565, 0.1627, 0.5284], ["O", 0.3518, 0.5631, 0.0702], ["O", 0.7407, 0.7456, 0.1977], ["O", 0.4319, 0.0388, 0.7798], ["Ga", 0.78, 0.013, 0.5841], ["Si", 0.4097, 0.9104, 0.8264], ["O", 0.6811, 0.7226, 0.7198], ["O", 0.8308, 0.8671, 0.5986], ["O", 0.6672, 0.0992, 0.6662], ["O", 0.5218, 0.9422, 0.5746], ["O", 0.1565, 0.0236, 0.6943], ["O", 0.4742, 0.5873, 0.8445], ["O", 0.7465, 0.2359, 0.1703], ["Si", 0.6592, 0.0145, 0.3445], ["Si", 0.5911, 0.5968, 0.9181], ["O", 0.3714, 0.9746, 0.2481], ["O", 0.6241, 0.3066, 0.7398], ["Si", 0.5523, 0.5091, 0.3338], ["O", 0.5632, 0.5192, 0.0218], ["Ga", 0.0428, 0.5911, 0.7307], ["O", 0.7339, 0.0228, 0.4489], ["O", 0.2441, 0.3535, 0.5326], ["O", 0.2408, 0.2221, 0.76], ["O", 0.6451, 0.1424, 0.8768], ["O", 0.3863, 0.767, 0.322], ["O", 0.3493, 0.5702, 0.6593], ["O", 0.684, 0.9875, 0.0257], ["O", 0.5635, 0.3732, 0.3303], ["O", 0.9141, 0.7906, 0.8246], ["Ga", 0.8315, 0.7621, 0.709], ["Si", 0.6886, 0.1971, 0.7661], ["Ga", 0.0059, 0.0026, 0.305], ["Si", 0.0112, 0.5738, 0.9757], ["O", 0.5169, 0.1254, 0.0831], ["O", 0.1674, 0.4621, 0.1519], ["O", 0.5104, 0.8404, 0.1493], ["Ga", 0.7677, 0.6799, 0.3209], ["Si", 0.8442, 0.5485, 0.5697], ["O", 0.8588, 0.8824, 0.0134], ["Ga", 0.5024, 0.0745, 0.6434], ["O", 0.248, 0.3884, 0.9621], ["O", 0.0937, 0.4737, 0.6524], ["Ga", 0.8278, 0.8675, 0.1763], ["O", 0.8092, 0.4465, 0.6461], ["O", 0.8442, 0.0168, 0.8457], ["O", 0.9749, 0.4284, 0.2755], ["Ga", 0.0729, 0.0223, 0.5699], ["Si", 0.2673, 0.0203, 0.1856], ["O", 0.2409, 0.9481, 0.0764], ["Ga", 0.2271, 0.5071, 0.5869], ["O", 0.5035, 0.5574, 0.2237], ["O", 0.4035, 0.3887, 0.7542], ["Si", 0.4634, 0.5014, 0.1122], ["O", 0.0878, 0.8567, 0.5428], ["O", 0.5374, 0.7232, 0.5611], ["O", 0.9183, 0.647, 0.6391], ["O", 0.5574, 0.919, 0.3445], ["Si", 0.4398, 0.519, 0.7345], ["O", 0.9204, 0.0699, 0.6469], ["O", 0.7395, 0.9945, 0.2306], ["O", 0.2227, 0.624, 0.4867], ["Ga", 0.1313, 0.2, 0.2267], ["O", 0.0721, 0.8817, 0.9489], ["Si", 0.1466, 0.2807, 0.4587], ["Ga", 0.5072, 0.0981, 0.9274], ["O", 0.3398, 0.7998, 0.546], ["O", 0.1594, 0.0388, 0.2685], ["O", 0.9709, 0.894, 0.2114], ["Si", 0.2335, 0.4995, 0.038], ["O", 0.8819, 0.1051, 0.0361], ["O", 0.6958, 0.5366, 0.8559], ["O", 0.8104, 0.3128, 0.384], ["O", 0.1449, 0.7087, 0.717], ["Si", 0.6278, 0.6504, 0.621]]}, "run_times": ["r²SCAN and HSE06 on the channel's crystal in our DFT code (8 atoms): 26 s on 16 vCPUs (Intel Xeon).", "melt, quench and vibrations of the glass with PET-MAD, 6 runs (121 atoms): 2,472 to 2,570 s each on 4 vCPUs (AMD EPYC).", "r²SCAN relaxation of the glass in our DFT code, 6 runs (121 atoms): 271 to 536 s each on 16 vCPUs (AMD EPYC, Intel Xeon).", "levels of the glass in our DFT code, once with HSE06 and twice with dielectric-dependent PBE0, 6 runs (121 atoms): 306 to 722 s each on 16 vCPUs (AMD EPYC).", "melt and quench of the insulator on the channel with PET-MAD, 10 runs (236 atoms): 532 to 1,524 s each on 16 vCPUs (AMD EPYC, Intel Xeon).", "r²SCAN relaxation of the stack in our DFT code, 10 runs (236 atoms): 128 to 621 s each on 16 vCPUs (AMD EPYC, Intel Xeon)."]}